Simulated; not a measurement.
{"formula": "Rb2VCl4", "space_group": "I4/mmm", "property": "magnetic ordering temperature, exchange couplings and magnons", "method": {"name": "r²SCAN+U+rVV10 (U = 1 eV on V) fit to collinear orders' energies, with a classical Monte Carlo", "program": "The DFT code and UppASD 6.0.2", "known_error": "On oxides and fluorides with a U it was mostly too low, and came within a quarter of the measured ordering temperature for 7 of 9 in our first test but only 1 of 11 in a second, where it gave 0.1 to 2 times the measured one, and it was far too high for a ferromagnetic iodide."}, "notes": ["The couplings are from the energies of collinear orders, with the relaxed crystal held. 12 runs were made, in cells of up to 28 atoms. The k-meshes have 12 to 36 points.", "The Curie–Weiss temperature is much rougher than an ordering temperature, and can have the wrong sign where couplings compete.", "A coupling's neighbours are the number of such pairs that an atom of its first site has, on average.", "With the same couplings, quantum spins S would have mean-field and Curie–Weiss temperatures (S + 1)/S times as large as these classical ones.", "With a U the couplings and magnons may still be too strong. Classical spins order too low, which can hide that in the temperature.", "The remaining notes are on the crystal's structure and ground state.", "In our tests on five chlorides and bromides, the gap in r²SCAN with a U was up to 1.5 eV too narrow.", "r²SCAN+U+rVV10 can choose the wrong magnetic order, or give one to a crystal that really has none."], "caution": "Some of these results are doubtful; see the notes after them.", "structure": {"cell": {"a": 4.943, "c": 16.064}, "sites": [["Rb", "4e", 0, 0, 0.3575], ["V", "2a", 0, 0, 0], ["Cl", "4c", 0, 0.5, 0], ["Cl", "4e", 0, 0, 0.1563]], "relaxed_in": "r²SCAN+U+rVV10 (U = 1 eV on V)", "starting_structure": "a calculated one from the Alexandria database"}, "values": {"neel_temperature_K": 57, "mean_field_temperature_K": 140, "curie_weiss_temperature_K": -146, "model_keeps_the_order": true, "magnon_bandwidth_meV": 24, "fastest_magnon_speed_km_per_s": 13, "mean_spins_with_what_they_induce_μB": {"V": 3.0}, "chief_couplings": [{"pair": "V–V", "distance_Å": 4.94, "neighbours": 4, "spins": "opposed", "J_meV": -9.2}, {"pair": "V–V", "distance_Å": 6.99, "neighbours": 4, "spins": "parallel", "J_meV": -0.18}]}, "ground_state": {"method": "r²SCAN+U+rVV10", "program": "dft", "energy_above_hull_meV_per_atom": 9, "magnetic_order": "antiferromagnetic"}, "notes_on_the_results": {"notes": ["They are fitted to E = −Σ J e·e over pairs of unit vectors, so a positive J favours parallel spins. There are 3 couplings, out to 8.8 Å, which take in those of longer bonds. Of the couplings, 1 is too small to tell from none, and taken as none. The fit misses the energies by 0.08 meV per spin, where those energies span 37 meV per spin.", "All of one atom's couplings add up to: V +36.3 meV. In such a sum each counts as positive where it favours this order. In the model, parallel spins lie 37 meV per spin above this order, with the structure held.", "In the model this order is stable against every small turn, so no spiral, canting or other order lies lower.", "In one direction its order has next to no stiffness, since its layers or chains are hardly coupled or since couplings cancel, and a lone layer or chain of such spins never quite orders. So the Monte Carlo's figure is only an estimate: the temperature at which the order spreads across the finite sample that was simulated, or across one of its layers. Whether and where the real crystal orders would depend on its anisotropy and on quantum fluctuations, which are left out.", "The magnons are from linear spin-wave theory without anisotropy. The long waves' speed in the slowest direction couldn't be settled."]}, "run_times": {"this_property": ["r²SCAN+U+rVV10 single point, 6 runs (14 atoms, spin-polarised): from 20 s (32 k-points) to 25 s (30 k-points) on 4 vCPUs (Intel Xeon), summing to 2.3 min.", "r²SCAN+U+rVV10 single point, 6 runs (28 atoms, spin-polarised): from 9 s (12 k-points) to 24 s (24 k-points) on 16 vCPUs, summing to 1.7 min.", "UppASD, classical Heisenberg Monte Carlo temperature scan with the model's ground state and spin waves (2 spins and 8 couplings per cell, supercells of some thousands of spins): 47 s on 16 vCPUs (AMD EPYC).", "Together these used 49 vCPU-minutes."]}}